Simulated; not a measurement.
{"material": "amorphous Ge₀.₉Al₀.₁O₁.₉₅ on GaN", "family": "amorphous insulators on GaN and silicon carbide", "design": {"channel": "GaN", "host": "Ge", "guest": "Al", "share": 0.1, "nitrogen": 0}, "what": "one cell of amorphous Ge₀.₉Al₀.₁O₁.₉₅", "formula": "Al4Ge35O76", "method": "Quenched from the melt with the learned potential PET-MAD, which also gave the vibrations, and relaxed with its cell in r²SCAN (our DFT code). The gap with vibrations is from one snapshot, so its difference from the gap at rest is noisy. A gap is at Γ. It passes over one filled level for every 20 anions, and up to as many empty ones that are spread over fewer than ten atoms. The optical permittivity is from r²SCAN in VASP.", "check_against_measurements": {"summary": "Barriers for holes were compared with 18 photoemission values from three groups, mostly of simple oxides on GaN. A change of insulator within one group's values was 0.63 eV off, against 1.03 eV for predicting no change, but among the metal oxides alone it was hardly better than predicting no change. Barriers for electrons failed the same check (1.6 eV off, no better than no change), and oxynitrides, the interface's own dipole and the other properties are unchecked.", "properties": {"barrier for holes": {"bar": "missed, with an error in a change of 0.63 eV, where 0.5 was allowed and predicting no change gives 1.03", "least_change_taken_as_resolved": "0.65 eV"}}, "failed": {"barrier for electrons": "an error in a change of 1.63 eV, against a bar of 0.50 and 1.60 for predicting no change"}}, "known_limit": "Against 12 measured cases on GaN and SiC, ten of this method's conduction edges were within about 0.8 eV, as often high as low. MgO's was about 3 eV too low, and that of an oxide of Al and Ti 1.5 eV too high. So a change in the barrier for electrons between insulators was no better than predicting none.", "caveats": ["By our own rule, a cell is partly crystallised if its cations' strongest Bragg peak is over half a perfect crystal's. Glassy ones have 0.15 to 0.4 of it, and some lie between.", "The hybrid's gaps of these glasses can miss those of real films by about 2 eV either way. Silica's is 9.9 eV against a measured 8.9 (Afanas'ev and Stesmans, 2000), and MgO's barriers on GaN are 2.3 eV for holes and 0.1 for electrons, against a measured 1.2 and 2.8 (Supardan and colleagues, 2019)."], "quench_ps": 13.8, "partly_crystallised": false, "density_g_cm3": 3.681, "optical_permittivity_zz": 2.63, "gap_ev": {"r2scan": 3.42, "hse06": 4.618, "dielectric_dependent_pbe0": 6.753, "dielectric_dependent_pbe0_with_vibrations": 6.461}, "cations": {"Al": {"anions_around": 4.0, "median_bond_angstrom": 1.747}, "Ge": {"anions_around": 4.057, "median_bond_angstrom": 1.75}}, "largest_force_left_ev_angstrom": 0.036, "structure_from_learned_potential": {"lattice_angstrom": [[12.062, 0.0, 0.0], [0.0, 12.062, 0.0], [0.0, 0.0, 12.062]], "sites_fractional": [["Ge", 0.2957, 0.3709, 0.0122], ["Ge", 0.6763, 0.0253, 0.3303], ["Ge", 0.0589, 0.536, 0.619], ["Al", 0.9573, 0.379, 0.4361], ["Ge", 0.9096, 0.6186, 0.3094], ["O", 0.0166, 0.0347, 0.5512], ["O", 0.1006, 0.0297, 0.9802], ["O", 0.6916, 0.6857, 0.0323], ["Ge", 0.1134, 0.188, 0.3053], ["O", 0.456, 0.7698, 0.8155], ["O", 0.8034, 0.6747, 0.3917], ["O", 0.7365, 0.9077, 0.3955], ["Ge", 0.8245, 0.435, 0.1166], ["O", 0.2416, 0.4164, 0.4748], ["O", 0.2341, 0.74, 0.6821], ["O", 0.9832, 0.426, 0.5659], ["O", 0.5006, 0.5767, 0.961], ["O", 0.5697, 0.5209, 0.1794], ["O", 0.0519, 0.1349, 0.1849], ["Al", 0.2116, 0.7313, 0.5389], ["O", 0.102, 0.5204, 0.9291], ["Ge", 0.893, 0.2477, 0.8229], ["Al", 0.0448, 0.7783, 0.1597], ["Ge", 0.5134, 0.8643, 0.7214], ["O", 0.7119, 0.4532, 0.0272], ["O", 0.5114, 0.9909, 0.7893], ["Ge", 0.9536, 0.6794, 0.8273], ["O", 0.3071, 0.1182, 0.8703], ["O", 0.4937, 0.8553, 0.094], ["Ge", 0.7546, 0.0572, 0.8935], ["O", 0.1537, 0.237, 0.6047], ["Ge", 0.1976, 0.6001, 0.0064], ["Ge", 0.4541, 0.7909, 0.4758], ["O", 0.4508, 0.8797, 0.5924], ["O", 0.1757, 0.8609, 0.485], ["O", 0.8202, 0.2978, 0.4614], ["O", 0.4875, 0.2235, 0.796], ["Ge", 0.4518, 0.1001, 0.8658], ["O", 0.8491, 0.5773, 0.1649], ["Ge", 0.8354, 0.6833, 0.0493], ["O", 0.9181, 0.2006, 0.6754], ["Ge", 0.6389, 0.2711, 0.7844], ["O", 0.1677, 0.4663, 0.6886], ["Ge", 0.4971, 0.7961, 0.2269], ["Ge", 0.1903, 0.032, 0.8669], ["O", 0.2553, 0.9012, 0.857], ["O", 0.8488, 0.7798, 0.8164], ["O", 0.6727, 0.2297, 0.6428], ["O", 0.6555, 0.1603, 0.8833], ["Ge", 0.3305, 0.1849, 0.1781], ["Ge", 0.7818, 0.8608, 0.7194], ["O", 0.7781, 0.3297, 0.8099], ["O", 0.8123, 0.3448, 0.2266], ["O", 0.4729, 0.5119, 0.4047], ["O", 0.2373, 0.2538, 0.267], ["O", 0.5752, 0.4032, 0.7835], ["Ge", 0.8832, 0.9652, 0.5043], ["O", 0.4134, 0.5418, 0.7447], ["O", 0.3503, 0.4382, 0.2579], ["O", 0.2829, 0.6703, 0.9006], ["O", 0.9374, 0.4866, 0.3461], ["O", 0.1605, 0.3174, 0.0266], ["O", 0.0138, 0.7071, 0.2821], ["O", 0.0239, 0.2661, 0.3805], ["O", 0.897, 0.608, 0.9416], ["O", 0.2725, 0.0626, 0.1297], ["O", 0.073, 0.7528, 0.8647], ["O", 0.4878, 0.0711, 0.0065], ["Ge", 0.5761, 0.974, 0.0666], ["Ge", 0.0948, 0.9625, 0.4362], ["Ge", 0.6917, 0.7641, 0.3815], ["O", 0.8546, 0.8558, 0.5935], ["O", 0.624, 0.992, 0.202], ["O", 0.2938, 0.5086, 0.0624], ["O", 0.3306, 0.3797, 0.8747], ["O", 0.1669, 0.0708, 0.3768], ["O", 0.9596, 0.9266, 0.3869], ["Ge", 0.2066, 0.7746, 0.8135], ["Ge", 0.4294, 0.3927, 0.7691], ["Ge", 0.4515, 0.545, 0.2613], ["Ge", 0.228, 0.359, 0.6108], ["O", 0.4517, 0.1455, 0.245], ["O", 0.615, 0.2991, 0.3336], ["O", 0.9366, 0.3806, 0.0478], ["O", 0.1402, 0.6948, 0.0899], ["O", 0.0171, 0.3167, 0.8416], ["O", 0.4614, 0.8691, 0.3486], ["O", 0.7009, 0.9609, 0.9882], ["O", 0.4101, 0.6791, 0.2235], ["O", 0.6478, 0.8136, 0.7025], ["O", 0.9125, 0.792, 0.0931], ["O", 0.4145, 0.2742, 0.4402], ["Ge", 0.5097, 0.2013, 0.3637], ["Ge", 0.7991, 0.2057, 0.5824], ["Al", 0.0623, 0.1387, 0.6483], ["Ge", 0.7534, 0.264, 0.3271], ["O", 0.3664, 0.3413, 0.6499], ["O", 0.3814, 0.2775, 0.0782], ["O", 0.7795, 0.125, 0.2996], ["O", 0.7912, 0.0755, 0.5212], ["O", 0.3428, 0.704, 0.4806], ["O", 0.6359, 0.7519, 0.2487], ["O", 0.8793, 0.1331, 0.912], ["Ge", 0.3654, 0.4075, 0.4028], ["Ge", 0.4267, 0.6345, 0.8501], ["O", 0.5904, 0.7315, 0.4786], ["O", 0.781, 0.9983, 0.7636], ["Ge", 0.6144, 0.562, 0.0478], ["O", 0.1047, 0.6338, 0.5257], ["Ge", 0.1301, 0.029, 0.1212], ["Ge", 0.0524, 0.3884, 0.9625], ["O", 0.58, 0.0871, 0.4206], ["O", 0.9643, 0.5943, 0.7149], ["O", 0.1018, 0.0627, 0.7604], ["O", 0.1036, 0.9057, 0.1866]]}, "structure_after_r2scan": {"lattice_angstrom": [[11.753, -0.086, 0.098], [-0.086, 12.133, 0.248], [0.098, 0.248, 12.236]], "sites_fractional": [["Ge", 0.3007, 0.3765, 0.0033], ["Ge", 0.6734, 0.0239, 0.3283], ["Ge", 0.0551, 0.5246, 0.6318], ["Al", 0.9664, 0.3758, 0.4372], ["Ge", 0.9103, 0.614, 0.3088], ["O", 0.0183, 0.0373, 0.5566], ["O", 0.0897, 0.0319, 0.9932], ["O", 0.6879, 0.693, 0.0361], ["Ge", 0.1187, 0.1864, 0.3055], ["O", 0.4825, 0.777, 0.8159], ["O", 0.8088, 0.6764, 0.3918], ["O", 0.7368, 0.9084, 0.3968], ["Ge", 0.8231, 0.4387, 0.1153], ["O", 0.2383, 0.4152, 0.4788], ["O", 0.2512, 0.7571, 0.687], ["O", 0.9891, 0.4188, 0.5653], ["O", 0.5001, 0.5787, 0.951], ["O", 0.5632, 0.5222, 0.1729], ["O", 0.0499, 0.1268, 0.1962], ["Al", 0.2111, 0.7337, 0.5515], ["O", 0.1026, 0.5249, 0.9254], ["Ge", 0.8867, 0.2462, 0.8253], ["Al", 0.0512, 0.7772, 0.159], ["Ge", 0.5054, 0.882, 0.7141], ["O", 0.7109, 0.4601, 0.0256], ["O", 0.4545, 0.9994, 0.7709], ["Ge", 0.9364, 0.6604, 0.8213], ["O", 0.2965, 0.1205, 0.8871], ["O", 0.4929, 0.8572, 0.1012], ["Ge", 0.7693, 0.0395, 0.8819], ["O", 0.1589, 0.231, 0.6115], ["Ge", 0.1983, 0.6008, 0.0037], ["Ge", 0.4535, 0.7883, 0.4793], ["O", 0.4448, 0.8804, 0.586], ["O", 0.1766, 0.8621, 0.4922], ["O", 0.8286, 0.2923, 0.4591], ["O", 0.4935, 0.2256, 0.8221], ["Ge", 0.4424, 0.0972, 0.8699], ["O", 0.8454, 0.5774, 0.1689], ["Ge", 0.8346, 0.6886, 0.0568], ["O", 0.9129, 0.1996, 0.6804], ["Ge", 0.6346, 0.2648, 0.7727], ["O", 0.1714, 0.4575, 0.6935], ["Ge", 0.4957, 0.7942, 0.232], ["Ge", 0.1783, 0.032, 0.8781], ["O", 0.2359, 0.8988, 0.8714], ["O", 0.8097, 0.7243, 0.7813], ["O", 0.6698, 0.2531, 0.6282], ["O", 0.6759, 0.1169, 0.8039], ["Ge", 0.3369, 0.1893, 0.1695], ["Ge", 0.789, 0.8523, 0.7187], ["O", 0.7654, 0.3225, 0.8236], ["O", 0.8082, 0.3426, 0.2219], ["O", 0.4756, 0.5063, 0.4009], ["O", 0.2402, 0.256, 0.254], ["O", 0.5796, 0.4035, 0.7623], ["Ge", 0.8815, 0.9686, 0.5063], ["O", 0.423, 0.5637, 0.7325], ["O", 0.341, 0.4415, 0.2619], ["O", 0.2814, 0.6752, 0.894], ["O", 0.9329, 0.4818, 0.3486], ["O", 0.1634, 0.3171, 0.0134], ["O", 0.0249, 0.6946, 0.2771], ["O", 0.0344, 0.2678, 0.3802], ["O", 0.8969, 0.613, 0.9541], ["O", 0.2772, 0.0661, 0.1293], ["O", 0.0495, 0.7555, 0.8319], ["O", 0.4996, 0.0696, 0.001], ["Ge", 0.5825, 0.9715, 0.0677], ["Ge", 0.1008, 0.9687, 0.4453], ["Ge", 0.6943, 0.7644, 0.3848], ["O", 0.8613, 0.8526, 0.5921], ["O", 0.6354, 0.9957, 0.1971], ["O", 0.2925, 0.5081, 0.0625], ["O", 0.3382, 0.4047, 0.8691], ["O", 0.179, 0.0749, 0.3822], ["O", 0.964, 0.9394, 0.3908], ["Ge", 0.1949, 0.7794, 0.811], ["Ge", 0.4339, 0.4171, 0.7579], ["Ge", 0.448, 0.545, 0.2608], ["Ge", 0.23, 0.3551, 0.614], ["O", 0.4615, 0.1569, 0.2373], ["O", 0.6158, 0.2978, 0.3487], ["O", 0.9404, 0.3858, 0.0517], ["O", 0.1386, 0.7026, 0.0722], ["O", 0.0101, 0.3227, 0.8404], ["O", 0.462, 0.8656, 0.3503], ["O", 0.7039, 0.9539, 0.9848], ["O", 0.4045, 0.6792, 0.2273], ["O", 0.6509, 0.8861, 0.6901], ["O", 0.9128, 0.7952, 0.1011], ["O", 0.4023, 0.266, 0.4364], ["Ge", 0.5053, 0.1984, 0.3642], ["Ge", 0.7965, 0.2051, 0.5825], ["Al", 0.0586, 0.1359, 0.6551], ["Ge", 0.7564, 0.2637, 0.3308], ["O", 0.3733, 0.3477, 0.6509], ["O", 0.3895, 0.2842, 0.0682], ["O", 0.7818, 0.1254, 0.3089], ["O", 0.7849, 0.0721, 0.5354], ["O", 0.3397, 0.6992, 0.4864], ["O", 0.6372, 0.7503, 0.2549], ["O", 0.8757, 0.1346, 0.9197], ["Ge", 0.3629, 0.4037, 0.4029], ["Ge", 0.429, 0.6462, 0.8427], ["O", 0.5925, 0.7303, 0.4858], ["O", 0.8476, 0.9525, 0.7996], ["Ge", 0.6109, 0.5668, 0.0428], ["O", 0.0964, 0.6405, 0.5551], ["Ge", 0.131, 0.0281, 0.1289], ["Ge", 0.0515, 0.3908, 0.9565], ["O", 0.5698, 0.0777, 0.4158], ["O", 0.9576, 0.5524, 0.7377], ["O", 0.0914, 0.0642, 0.7717], ["O", 0.1142, 0.9002, 0.1916]]}, "run_times": ["r²SCAN and HSE06 on the channel's crystal in our DFT code (4 atoms): 11 s on 16 vCPUs (Intel Xeon).", "melt, quench and vibrations of the glass with PET-MAD, 6 runs (115 atoms): 907 to 3,920 s each on 4 vCPUs (AMD EPYC, Intel Xeon).", "r²SCAN relaxation of the glass in our DFT code, 6 runs (115 atoms): 128 to 476 s each on 16 vCPUs (AMD EPYC, Intel Xeon).", "levels of the glass in our DFT code, once with HSE06 and twice with dielectric-dependent PBE0, 6 runs (115 atoms): 392 to 1,211 s each on 16 vCPUs (AMD EPYC).", "melt and quench of the insulator on the channel with PET-MAD, 10 runs (295 atoms): 743 to 2,589 s each on 16 vCPUs (AMD EPYC, Intel Xeon).", "r²SCAN relaxation of the stack in our DFT code, 10 runs (385 atoms): 401 to 747 s each on 16 vCPUs (AMD EPYC)."]}